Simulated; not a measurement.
{"formula": "Cu3MnS4", "space_group": "P-43m", "property": "magnetic ordering temperature, exchange couplings and magnons", "method": {"name": "r²SCAN fit to collinear orders' energies, with a classical Monte Carlo", "program": "The DFT code and UppASD 6.0.2", "known_error": "On insulators in our tests, it came within a quarter of the measured ordering temperature for 8 of 17, and was mostly too high."}, "notes": ["The couplings are from the energies of collinear orders, with the relaxed crystal held. 12 runs were made, in cells of up to 32 atoms. The k-meshes have 27 to 64 points.", "The magnons are from linear spin-wave theory without anisotropy.", "The Curie–Weiss temperature is much rougher than an ordering temperature, and can have the wrong sign where couplings compete.", "A coupling's neighbours are the number of such pairs that an atom of its first site has, on average.", "With the same couplings, quantum spins S would have mean-field and Curie–Weiss temperatures (S + 1)/S times as large as these classical ones.", "For Cr, Mn, Fe and Ni, r²SCAN's couplings are about 1.2 to 2.2 times too strong (judging by Alaei et al., arXiv:2504.15764). Classical spins order too low, which partly hides that in the temperature.", "The remaining notes are on the crystal's structure and ground state.", "r²SCAN can choose the wrong magnetic order, or give one to a crystal that really has none."], "caution": "Some of these results are doubtful; see the notes after them.", "values": {"neel_temperature_K": 19, "mean_field_temperature_K": 33, "curie_weiss_temperature_K": 2.3, "model_keeps_the_order": true, "magnon_bandwidth_meV": 21, "fastest_magnon_speed_km_per_s": 3.5, "mean_spins_with_what_they_induce_μB": {"Mn": 2.0}, "chief_couplings": [{"pair": "Mn–Mn", "distance_Å": 5.4, "neighbours": 6, "spins": "33% opposed", "J_meV": 2.07}, {"pair": "Mn–Mn", "distance_Å": 7.64, "neighbours": 12, "spins": "67% opposed", "J_meV": -0.93}, {"pair": "Mn–Mn", "distance_Å": 9.36, "neighbours": 8, "spins": "opposed", "J_meV": -0.08}]}, "structure": {"cell": {"a": 5.402}, "sites": [["Cu", "3c", 0, 0.5, 0.5], ["Mn", "1b", 0.5, 0.5, 0.5], ["S", "4e", 0.2673, 0.2673, 0.2673]], "relaxed_in": "r²SCAN", "starting_structure": "a calculated one, made by putting other elements into a structure from the Materials Project or the Crystallography Open Database and relaxing it with the learned potential PET-OMat"}, "ground_state": {"method": "r²SCAN", "program": "dft", "energy_above_hull_meV_per_atom": 38, "magnetic_order": "antiferromagnetic"}, "notes_on_the_results": {"notes": ["They are fitted to E = −Σ J e·e over pairs of unit vectors, so a positive J favours parallel spins. There are 3 couplings, out to 9.4 Å, which take in those of longer bonds. The fit misses the energies by 0.13 meV per spin, where those energies span 16 meV per spin.", "All of one atom's couplings add up to: Mn +8.49 meV. In such a sum each counts as positive where it favours this order. In the model, parallel spins lie 3.9 meV per spin above this order, with the structure held.", "In the model this order is stable against every small turn, so no spiral, canting or other order lies lower.", "Couplings that oppose this order cancel 48% of those that favour it. The Monte Carlo's figure is sensitive to errors in that share.", "The remaining notes are on the crystal's structure and ground state.", "Another structure of this formula, one built by analogy in space group I-42m, lies 23 meV per atom below the crystal.", "Without a U, the gap in r²SCAN of a compound with moments on an open d shell can be several times too narrow."]}, "run_times": {"this_property": ["r²SCAN single point, 8 runs (spin-polarised): from 11 s (16 atoms, 4×4×4 k-mesh) to 39 s (32 atoms, 3×3×3 k-mesh) on 4 vCPUs, summing to 2.5 min.", "r²SCAN single point, 4 runs (32 atoms, 32 k-points, spin-polarised): 12 to 27 s each on 16 vCPUs, summing to 75 s.", "UppASD, classical Heisenberg Monte Carlo temperature scan with the model's ground state and spin waves (2 spins and 26 couplings per cell, supercells of some thousands of spins): 22 s on 16 vCPUs (AMD EPYC).", "Together these used 36 vCPU-minutes."]}}